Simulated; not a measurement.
{"formula": "RbYSnS3", "space_group": "Pnma", "property": "orbital make-up of the electronic states", "method": {"name": "r²SCAN+rVV10, with Löwdin's projections of the states", "program": "our DFT code", "known_error": "In our tests on 61 crystals, our DFT code and VASP agreed within 0.05 eV on a centre and 1 point on a share nine times in ten, but another choice of orbitals often changes a share by 10 to 60% of itself, and typically moves a centre by 0.1 eV, or by 0.3 for an early metal's d and 0.7 for a metal's p."}, "notes": ["Our DFT code projects the states on free atoms' orbitals, made orthogonal by Löwdin's method, and our own script averages over energy, so counts and shares are approximate.", "A shell's centre is the mean energy of the middle 80% of its filled states, over all its element's atoms, and its marks are the means around their 10% and 90% points. Its count includes its share of the bonds, so a formally empty shell has one too.", "Energies are from the valence-band top, and states are counted down to −17 eV. A shell may have gaps between its marks, so its centre is a mean and needn't be a level. Weight in a distant band can pull a mark far out, and the centre too.", "The shares of the highest filled and the lowest empty state are means over any states that are degenerate with them. Those within 0.3 eV can differ, since a flatter band nearby can outweigh that state.", "The rest of the states lies in shells that aren't named, such as most elements' outer s, or in no orbital, as between the atoms. Most metals' empty p shells aren't projected on, so their neighbours' counts and shares take in part of that weight.", "The d shell of Y is wide enough to take in part of the neighbours' states, so its weight in the filled states can be too high.", "These states are calculated without spin–orbit coupling, which would split Rb 4p and Sn 5p.", "The remaining notes are on the crystal's structure and ground state.", "The gap in r²SCAN+rVV10 is typically 20 to 30% too narrow, by our tests."], "values": {"filled_shells": {"Rb 4p": {"electrons_per_atom": 6.0, "centre_eV": -11.28, "lower_mark_eV": -11.6, "upper_mark_eV": -11.1}, "Y 4d": {"electrons_per_atom": 1.7, "centre_eV": null, "lower_mark_eV": null, "upper_mark_eV": -2.0}, "Sn 5s": {"electrons_per_atom": 1.6, "centre_eV": -6.24, "lower_mark_eV": -11.1, "upper_mark_eV": -0.8}, "Sn 5p": {"electrons_per_atom": 2.0, "centre_eV": null, "lower_mark_eV": null, "upper_mark_eV": -1.3}, "S 3p": {"electrons_per_atom": 4.8, "centre_eV": -2.64, "lower_mark_eV": -4.3, "upper_mark_eV": -1.5}}, "shares_within_0.3_eV_of_the_valence_band_top_percent": {"S 3p": 49, "Sn 5s": 30, "Sn 5p": 12, "Y 4d": 4, "the rest": 6}, "shares_within_0.3_eV_of_the_conduction_band_bottom_percent": {"Sn 5p": 49, "S 3p": 14, "Sn 5s": 13, "Y 4d": 3, "the rest": 20}, "shares_of_the_highest_filled_state_percent": {"S 3p": 52, "Sn 5s": 31, "Sn 5p": 9, "Y 4d": 3, "the rest": 4}, "shares_of_the_lowest_empty_state_percent": {"Sn 5p": 49, "Sn 5s": 11, "S 3p": 10, "Y 4d": 4, "the rest": 26}}, "structure": {"cell": {"a": 15.194, "b": 4.008, "c": 11.694}, "sites": [["Rb", "4c", 0.2322, 0.25, 0.0965], ["Y", "4c", 0.4953, 0.25, 0.1434], ["Sn", "4c", 0.0446, 0.25, 0.9091], ["S", "4c", 0.0984, 0.25, 0.5426], ["S", "4c", 0.3692, 0.25, 0.3192], ["S", "4c", 0.4201, 0.25, 0.732]], "relaxed_in": "r²SCAN+rVV10", "starting_structure": "a calculated one from the Open Quantum Materials Database"}, "ground_state": {"method": "r²SCAN+rVV10", "program": "our DFT code", "energy_above_hull_meV_per_atom": 40, "magnetic_order": "none"}, "notes_on_the_results": {"notes": ["Part of Y 4d lies far down, among the s bands, which pull its lower mark down to −12.3 eV, and can pull its centre too, which comes out at −3.95 eV, so neither is given as a value.", "Part of Sn 5p lies far down, among the s bands, which pull its lower mark down to −12.4 eV, and can pull its centre too, which comes out at −4.41 eV, so neither is given as a value.", "The highest energy at which Rb 4p holds most of the states is −11.00 eV, and the next band begins 3.25 eV above that."]}, "run_times": {"this_property": ["Our DFT code, r²SCAN+rVV10 single point with density of states (24 atoms, 54 k-points, 280-point k-mesh for the density of states): 95 s on 16 vCPUs (Intel Xeon)."]}}